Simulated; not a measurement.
{"formula": "NaTlNpCl5", "space_group": "C2/c", "property": "magnetic ordering temperature, exchange couplings and magnons", "method": {"name": "r²SCAN+U (U = 1 eV on Np) fit to collinear orders' energies, with a classical Monte Carlo", "program": "The DFT code and UppASD 6.0.2", "known_error": "Our tests had too few crystals with such spins to give its error."}, "notes": ["These values belong to the calculated collinear order, which may well not be the real one, and another order would have others.", "The couplings are from the energies of collinear orders, with the relaxed crystal held. 14 runs were made, in cells of up to 32 atoms. The k-meshes have 12 to 27 points.", "The Curie–Weiss temperature is much rougher than an ordering temperature, and can have the wrong sign where couplings compete.", "With the same couplings, quantum spins S would have mean-field and Curie–Weiss temperatures (S + 1)/S times as large as these classical ones.", "With a U the couplings and magnons may still be too strong. Classical spins order too low, which can hide that in the temperature.", "The remaining notes are on the crystal's structure and ground state.", "The ground state's moments on neptunium are the spins alone, without the orbital moments that spin–orbit coupling brings. The real moments on neptunium, and their order, may be quite different, or they may vanish.", "With spin–orbit coupling a gap in r²SCAN+U is usually too narrow, so it needn't be nearer the real one than the gap without.", "r²SCAN+U can choose the wrong magnetic order, or give one to a crystal that really has none."], "caution": "The crystal's structure or ground state is in some doubt; see the notes after the results.", "structure": {"cell": {"a": 8.78, "b": 12.819, "c": 9.981, "beta": 109.74}, "sites": [["Na", "4e", 0, 0.3213, 0.25], ["Tl", "4e", 0, 0.6408, 0.25], ["Np", "4a", 0, 0, 0], ["Cl", "4e", 0, 0.9037, 0.25], ["Cl", "8f", 0.1253, 0.1882, 0.1148], ["Cl", "8f", 0.1838, 0.445, 0.4569]], "relaxed_in": "r²SCAN+U (U = 1 eV on Np)", "starting_structure": "a calculated one from the Alexandria database"}, "values": {"curie_temperature_K": null}, "ground_state": {"method": "r²SCAN+U", "program": "dft", "energy_above_hull_meV_per_atom": 81, "magnetic_order": "ferromagnetic", "kind_of_order_is_decided_in_this_method": false}, "notes_on_the_results": {"notes": ["Because of the f moments of Np, none of the figures below is given as a value.", "They are fitted to E = −Σ J e·e over pairs of unit vectors, so a positive J favours parallel spins. There are 6 couplings, out to 8.8 Å, which take in those of longer bonds. Of the couplings, 2 are too small to tell from none, and taken as none. The fit misses the energies by 0.01 meV per spin, where those energies span 0.69 meV per spin. The spins are Np 4.0 μB, by the orders' net moments. Spin–orbit coupling is left out, and the functional describes the f moments of Np badly, so what follows may be far from the truth.", "The chief couplings in meV, each with the first atom's number of such neighbours: Np–Np +0.33 (2 at 4.99 Å), +0.01 (2 at 7.77 Å), +0.01 (2 at 8.51 Å), +0.01 (2 at 8.78 Å).", "All of one atom's couplings add up to: Np +0.70 meV.", "In the model this order is stable against every small turn, so no spiral, canting or other order lies lower.", "In a classical Monte Carlo (UppASD) it orders at 0.87 K, against 2.7 K in mean field. The Curie–Weiss temperature is +2.7 K for these classical spins.", "Magnons, by UppASD's linear spin-wave theory without anisotropy: their band is 0.69 meV wide, and the stiffness D of ħω = Dq² is 0.72 meV Å², the geometric mean of three principal values that run from 0.18 to 4.2. That is an exchange stiffness A of 0.00 pJ/m.", "The remaining notes are on the crystal's structure and ground state.", "The magnetic order is undecided, since the lowest states are too close to rank with confidence."]}, "run_times": {"this_property": ["r²SCAN+U single point, 13 runs (spin-polarised): from 21 s (16 atoms, 3×3×3 k-mesh) to 48 s (32 atoms, 12 k-points) on 16 vCPUs (AMD EPYC), summing to 8.2 min.", "r²SCAN+U single point (16 atoms, 3×3×3 k-mesh, spin-polarised): 42 s on 4 vCPUs (AMD EPYC).", "UppASD, classical Heisenberg Monte Carlo temperature scan with the model's ground state and spin waves (2 spins and 8 couplings per cell, supercells of some thousands of spins): 21 s on 16 vCPUs (AMD EPYC).", "Together these used 2.3 vCPU-hours."]}}